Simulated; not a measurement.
{"formula": "FeNi5", "space_group": "C2/m", "property": "plasma frequency and Fermi velocity", "method": {"name": "r²SCAN", "program": "The DFT code and BoltzTraP2 26.3.1", "known_error": "In our tests on 28 metals, its plasma frequencies missed the measured ones by 13% in the median and were mostly too high, most of all in the magnets Fe and FeSn, at 1.7 and 2.6 times the measured."}, "notes": ["BoltzTraP2 interpolated the bands from 826 irreducible k-points. The sums over the Fermi surface are at 300 K, without spin–orbit coupling. The plasma frequency is Drude's, unscreened. All electrons are taken to have one mean free path λ, which isn't calculated. Correlations that make electrons heavier are left out.", "These are the figures of the magnetic order that is given, and can change much with that order.", "The remaining notes are on the crystal's structure and ground state.", "r²SCAN puts the magnetic metals Cr, Fe and Co too low in energy beside many of their compounds, so one that has been made can seem unstable, most of all where that element is among its competing phases.", "r²SCAN can give a metal moments that are too large, or that the real one lacks, and can choose the wrong order."], "caution": "The crystal's structure or ground state is in some doubt; see the notes after the results.", "structure": {"cell": {"a": 10.756, "b": 2.478, "c": 4.963, "beta": 103.4}, "sites": [["Fe", "2a", 0, 0, 0], ["Ni", "2c", 0, 0, 0.5], ["Ni", "4i", 0.3318, 0, 0.1668], ["Ni", "4i", 0.3347, 0, 0.6646]], "relaxed_in": "r²SCAN", "starting_structure": "a calculated one from the Alexandria database"}, "values": {"plasma_frequency_eV": 6.41, "rms_fermi_velocity_1e5_m_per_s": 4.41, "resistivity_times_mean_free_path_1e-16_ohm_m2": 7.0, "lowest_plasma_frequency_eV": 5.8, "highest_plasma_frequency_eV": 7.15, "resistivity_times_mean_free_path_along_best_axis_1e-16_ohm_m2": 4.95, "resistivity_times_mean_free_path_along_worst_axis_1e-16_ohm_m2": 9.59, "spin_polarisation_of_current_percent": 54}, "ground_state": {"method": "r²SCAN", "program": "dft", "energy_above_hull_meV_per_atom": 41, "magnetic_order": "ferromagnetic"}, "notes_on_the_results": {"notes": ["The plasma frequency is 7.15 eV along b, 6.20 at 8° from the normal to the ab plane and 5.80 at 8° from a, with a root mean square of 6.41.", "The resistivity times λ is 4.95 × 10⁻¹⁶ Ω m² along b, 8.18 at 3° from the normal to the ab plane and 9.59 at 3° from a, with a harmonic mean of 7.00.", "The mean plasma frequency is 5.63 eV for the majority spin and 3.06 eV for the minority spin, which add in squares. In these sums the two spins have 0.14 and 0.72 states per eV and atom, with root-mean-square velocities of 9.59 and 2.30 × 10⁵ m/s. With one relaxation time, the current's spin polarisation is 54%, in favour of the majority spin.", "The remaining notes are on the crystal's structure and ground state.", "Another structure of this formula, one from Alexandria in space group Cmmm, lies 38 meV per atom below the crystal."]}, "run_times": {"this_property": ["r²SCAN single point with band energies, 4 runs (6 atoms, 1,440 k-points, spin-polarised): from 20 s (bands at 348 k-points) to 27 s (bands at 320 k-points) on 16 vCPUs (AMD EPYC), summing to 93 s.", "BoltzTraP2, band interpolation and Boltzmann transport, 2 runs (6 atoms, 16 bands): 29 s (348 irreducible k-points) and 40 s (826 irreducible k-points) on 4 vCPUs (AMD EPYC).", "Together these used 29 vCPU-minutes."]}}